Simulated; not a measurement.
{"formula": "CuSb2Xe2F16", "space_group": "P2_1/c", "property": "effective masses", "method": {"name": "r²SCAN+rVV10 without spin–orbit coupling or phonons, as the bare bands' conductivity masses, averaged over each edge's carriers at 300 K", "program": "The DFT code and BoltzTraP2 26.3.1"}, "notes": ["A carrier's mass is the harmonic mean over directions.", "The distance to the next band is the least at one k-point, among the states within 0.1 eV of the edge.", "A density-of-states mass is that of one band with both spins which would hold as many carriers.", "The moments are held in their order, which a real crystal may have lost at 300 K. Another order, even of nearly the same energy, can halve or double a heavy mass.", "Values are capped at 50 mₑ. A heavier mass is only rough, and the interpolation's noise can make it far too light.", "Coordinates of k are in the reciprocal axes of the conventional cell.", "The remaining notes are on the crystal's structure and ground state.", "Without a U, the gap in r²SCAN+rVV10 of a compound with moments on an open d shell can be several times too narrow.", "r²SCAN+rVV10 can choose the wrong magnetic order, or give one to a crystal that really has none."], "caution": "Some of these results are doubtful; see the notes after them.", "structure": {"cell": {"a": 5.477, "b": 13.939, "c": 9.114, "beta": 94.08}, "sites": [["Cu", "2a", 0, 0, 0], ["Sb", "4e", 0.491, 0.0773, 0.7493], ["Xe", "4e", 0.0059, 0.168, 0.3437], ["F", "4e", 0.0652, 0.2468, 0.5184], ["F", "4e", 0.0701, 0.5863, 0.3511], ["F", "4e", 0.1819, 0.0667, 0.6474], ["F", "4e", 0.1915, 0.5853, 0.6362], ["F", "4e", 0.3402, 0.0725, 0.9325], ["F", "4e", 0.3474, 0.5863, 0.9249], ["F", "4e", 0.4799, 0.2117, 0.7623], ["F", "4e", 0.4639, 0.0563, 0.2454]], "relaxed_in": "r²SCAN+rVV10", "starting_structure": "a measured one from the Crystallography Open Database"}, "values": {"electron_mass_mₑ": "over 50", "electron_masses_by_direction_mₑ": {"at 7° from [101]": 43, "at 21° from a": "over 50", "along b": "over 50"}, "electron_density_of_states_mass_mₑ": 10, "effective_density_of_conduction_states_at_300_K_per_cm3": 7.9e+20, "conduction_bottom_at": "Γ", "distance_to_the_next_conduction_band_of_its_spin_eV": 0.0, "distance_to_the_conduction_bottom_of_the_other_spin_eV": 1.47, "hole_mass_mₑ": 38, "hole_masses_by_direction_mₑ": {"along a": 13, "along b": "over 50", "normal to the ab plane": "over 50"}, "hole_density_of_states_mass_mₑ": 11, "effective_density_of_valence_states_at_300_K_per_cm3": 9.6e+20, "valence_top_at": "Γ", "distance_to_the_next_valence_band_of_its_spin_eV": 0.0, "distance_to_the_valence_top_of_the_other_spin_eV": 0.78}, "ground_state": {"method": "r²SCAN+rVV10", "program": "dft", "energy_above_hull_meV_per_atom": 3, "magnetic_order": "ferromagnetic", "kind_of_order_is_decided_in_this_method": false}, "notes_on_the_results": {"notes": ["Electrons, whose edge lies at Γ: 42.9 mₑ at 7° from [101], 68 at 21° from a and 220 along b, with a harmonic mean of 70. Their density-of-states mass, that of one band with both spins which would hold as many carriers as all their valleys do, is 9.99 mₑ. At the edge's own wavevector, the next band of its spin lies 0.02 eV higher. Among the states within 0.1 eV of the edge, that vertical distance falls to zero. The other spin's edge lies about 1.47 eV higher.", "Holes, whose edge lies at Γ: 12.9 mₑ along a, 2700 along b and 3100 normal to the ab plane, with a harmonic mean of 38.3. Their density-of-states mass, that of one band with both spins which would hold as many carriers as all their valleys do, is 11.4 mₑ. Two bands of one spin meet at the edge, to within 5 meV. The other spin's edge lies about 0.78 eV lower.", "HSE06 puts the conduction bottom at zone-boundary point k = (0.5, 0, 0), so the electrons' masses may differ from these.", "HSE06 puts the valence top at zone-boundary point k = (0.5, 0, 0), so the holes' masses may differ from these.", "The gap of these bands, 1.24 eV, is well under HSE06's, 4.19, but HSE06 can overstate the gaps of such compounds, so either may be the nearer.", "A check of the slopes at some points suggests that the interpolation makes the electrons about 13% too heavy.", "The remaining notes are on the crystal's structure and ground state.", "Its volume ends 7% smaller than in the measured structure from which it began. The calculation leaves out thermal and zero-point expansion.", "The magnetic order is undecided, since the lowest states are too close to rank with confidence."], "on_the_method": {"known_error": "We have no test on magnets or on bands as narrow as its electrons' and holes', whose masses depend strongly on the functional, and whose real carriers often hop as small polarons."}}, "run_times": {"this_property": ["r²SCAN+rVV10 single point with band energies, 6 runs (42 atoms, 72 k-points, spin-polarised): from 50 s (bands at 33 k-points) to 3.6 min (bands at 160 k-points) on 16 vCPUs (AMD EPYC), summing to 16 min.", "BoltzTraP2, band interpolation and Boltzmann transport (42 atoms, 4 bands, 33 irreducible k-points): 3 s on 4 vCPUs (AMD EPYC).", "Together these used 4.2 vCPU-hours."]}}